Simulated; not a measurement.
{"formula": "Ca5MgGa4", "space_group": "P4/mmm", "property": "relaxed structure and formation energy", "method": {"name": "r²SCAN", "program": "dft", "known_error": "On alloys and other crystals with few anions or none in our tests, it missed measured formation enthalpies by 0.05 eV per atom and volumes by 1.5% on average. Its competing phases and elements may have used any of our builds. Put on one zero, their energies agreed within 0.13 meV per atom in nine of ten, but about one magnetic run in fifty ended in another state."}, "notes": ["A learned potential took the relaxation's first steps, and DFT finished it. No distortion of lower symmetry was looked for, except any that an order of spins or orbitals brings, so the crystal may be unstable against one.", "The hull is built from a list of measured and predicted phases of these elements, in the same method. Most of those were relaxed by a learned potential and then loosely by DFT, which in a few left the potential's cell as it was.", "The states at the Fermi level are averaged over about 0.1 eV.", "A label such as Ca1 counts that element's sites, in the structure's order.", "The formation energy is relative to fcc Ca, hcp Mg and α-Ga.", "Our list of phases has no other structure of this formula, so none was compared."], "structure": {"cell": {"a": 3.668, "c": 19.007}, "sites": [["Ca", "1a", 0, 0, 0], ["Ca", "2g", 0, 0, 0.1909], ["Ca", "2g", 0, 0, 0.3801], ["Mg", "1d", 0.5, 0.5, 0.5], ["Ga", "2h", 0.5, 0.5, 0.0948], ["Ga", "2h", 0.5, 0.5, 0.2881]], "relaxed_in": "r²SCAN", "before_relaxation": {"source": "a calculated one from the Alexandria database", "space_group": "P4/mmm", "cell": {"a": 3.719, "c": 18.712}, "sites": [["Ca", "1a", 0, 0, 0], ["Ca", "2g", 0, 0, 0.1926], ["Ca", "2g", 0, 0, 0.3828], ["Mg", "1d", 0.5, 0.5, 0.5], ["Ga", "2h", 0.5, 0.5, 0.0958], ["Ga", "2h", 0.5, 0.5, 0.2895]]}}, "values": {"formation_energy_eV_per_atom": -0.404, "energy_above_hull_meV_per_atom": 59, "cohesive_energy_eV_per_atom": 2.75, "band_gap_eV": 0.0, "states_at_fermi_level_per_eV_per_atom": 0.48, "unenhanced_sommerfeld_coefficient_mJ_per_K2_per_mol_of_atoms": 1.13, "density_g_per_cm3": 3.27, "volume_Å3_per_atom": 25.57, "magnetic_order": "none", "dimensions_of_bonding": 3, "is_polar": false, "nearest_neighbours_Å": {"Ca–Ga": 3.13, "Ca–Mg": 3.45}, "neighbours": {"Ca1": "8 Ga at 3.16 Å and 6 Ca (2 at 3.63 and 4 at 3.67 Å)", "Ca2": "8 Ga (4 at 3.17 and 4 at 3.19 Å) and 6 Ca (1 at 3.60, 1 at 3.63 and 4 at 3.67 Å)", "Ca3": "4 Ga at 3.13 Å, 4 Mg at 3.45 Å and 5 Ca (1 at 3.60 and 4 at 3.67 Å)", "Mg": "8 Ca at 3.45 Å and 4 Mg at 3.67 Å", "Ga1": "8 Ca (4 at 3.16 and 4 at 3.17 Å)", "Ga2": "8 Ca (4 at 3.13 and 4 at 3.19 Å) [cube]"}, "shortest_distances_of_other_pairs_Å": {"Ga–Ga": 3.6}, "lowest_mixture_of_other_formulas": [{"formula": "Ca8Ga7", "space_group": "P2_13", "share_of_atoms": 0.833, "formation_energy_eV_per_atom": -0.519, "structure_is_by_analogy": true}, {"formula": "CaMg2", "space_group": "P6_3/mmc", "share_of_atoms": 0.133, "formation_energy_eV_per_atom": -0.131, "structure_is_from": "the Materials Project"}, {"formula": "CaMgGa", "space_group": "P-62m", "share_of_atoms": 0.033, "formation_energy_eV_per_atom": -0.395, "structure_is_from": "Alexandria"}], "energy_above_that_mixture_meV_per_atom": 59}, "notes_on_the_results": {"notes": ["The relaxed crystal is itself among the listed phases, one from Alexandria.", "No lower state came from starting with parallel or opposed spins."]}, "run_times": {"relaxation_and_ground_state": ["The learned potential PET-MAD, first guess at the structure, which DFT may not use (10 atoms): 13 s on 4 vCPUs (AMD EPYC).", "r²SCAN single point, 9 runs (10 atoms): from 8 s (128 k-points, light settings) to 32 s (128 k-points, spin-polarised, light settings) on 4 vCPUs, summing to 2.8 min.", "r²SCAN single point, 2 runs (20 atoms, spin-polarised, light settings): 11 s (64 k-points) and 15 s (81 k-points) on 16 vCPUs (AMD EPYC).", "r²SCAN relaxation (10 atoms, 144 k-points, 6 steps): 22 s on 4 vCPUs (AMD EPYC).", "r²SCAN relaxation (10 atoms, 392 k-points, 5 steps): 13 s on 16 vCPUs (AMD EPYC).", "r²SCAN single point with band energies (10 atoms, 162 k-points, bands at 102 k-points): 14 s on 16 vCPUs (AMD EPYC).", "Together these used 28 vCPU-minutes."]}}